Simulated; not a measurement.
{"conductor": "Ru (hcp)", "space_group": "P6_3/mmc (194)", "shape": "a free-standing (10-10) film with both faces ending in Ru that, as cut, lies 0.78 Å above the next layer", "atoms_in_the_bare_cut's_repeat": "Ru10", "cover_on_the_upper_face": "Cl", "nominal_thickness_nm_at_r²SCAN's_lattice": 1.17, "series": ["The (10-10) films of Ru (hcp) with both faces ending in Ru that, as cut, lies 0.78 Å above the next layer, with Cl on the upper face", "Covers on the 1.17 nm (10-10) film of Ru (hcp) with both faces ending in Ru that, as cut, lies 0.78 Å above the next layer"], "about": "The ballistic conductance counts the channels that are open along the current, with the atoms at rest. It's the most that this perfect periodic structure could pass, with ideal contacts, and isn't a resistivity: a real line conducts far less once it's longer than a mean free path, and roughness can scatter its surface's states most.", "method": "Plane-wave PAW DFT in VASP, in r²SCAN, PBEsol and RPBE, at 450 eV, with the datasets Cl and Ru_pv, about 13 Å of vacuum and no dipole correction. The structure is r²SCAN's, and in PBEsol and RPBE it's scaled evenly to that method's own bulk volume, without being relaxed again. The self-consistent run, which gives the work function, has a Gaussian smearing of 0.06 eV, and k-points that span 60 Å or more. In its fixed potential we took the bands and their slopes at 187 k-points in r²SCAN. Our own script then continued each level linearly across its cell of that mesh, found the chemical potential at 300 K, and averaged the number of open channels over the electrons' energies. The bulk's values are calculated likewise, along the same direction. The nominal thickness is that of a layer that holds the conductor's atoms at the bulk's mean volume for an atom. The adsorption energy is over the bare film and half of a molecule of Cl2, at 0 K and with no zero-point energy, so a negative one binds. 1 fΩ m² is 10⁻¹⁵ Ω m², and one quantum is 77.5 µS.", "structure_found_by": "It's a flat cut through the crystal. It keeps r²SCAN's bulk lattice along its plane, in the shortest repeat. PBEsol relaxed all its atoms, both as cut and from a shaken start with no symmetry. The shaken one ended no lower, to within 5 meV, so r²SCAN then relaxed the other. Longer repeats and other packings weren't searched, so it needn't be the lowest form, and a real film might reconstruct or break up. One Cl atom in each repeat was then set on the upper face at 6 places in turn, and the whole film was shaken and relaxed in PBEsol. Those ended up to 0.13 eV apart, and r²SCAN relaxed the lowest, in any symmetry that it nearly had and that cost it no energy. It did the same for the next that was over 0.02 eV higher, and this is the lower of the two. Other coverages, other orders and starts beneath the face weren't tried. The cover has one atom in each repeat of the bare film, or 8.7 per nm². It's perfectly ordered, so it changes the bands but scatters nothing. Its atoms lie 2.7 Å apart, in rows that are 4.3 Å apart and run at 0° to [1-210] and 90° to [0001]. r²SCAN's relaxation has 0.1 eV of smearing, and k-points that span 40 Å or more. With those it also tried a start with parallel moments and one with mixed signs. The cell is 0.024 eV lower with moments, so it was relaxed again with them, and the other methods start from those. Each method's final run also started from larger moments, whose state is taken, with no further relaxation, if it's over 3 meV lower. Another magnetic order may be lower still. The bare film, with which it's compared, is magnetic.", "tests": "Our sums gave free electrons' exact conductance within 1% in one, two and three dimensions, but they can miscount at a node or a small gap, usually upwards, unless the mesh there is very fine. Several metals' bulk conductances are within about 1% of those that a second code, our DFT code, gave by another method, and CoSi's and CuAl2's within 3%. A finer mesh moved most tested bulks' by at most about 1%. In seven films, of Cu, Ru, Mo, NiAl, MoP, CoSi and NbAs, a cutoff of 600 eV, 5 Å more vacuum, denser k-points or a finer mesh for the bands moved r²SCAN's conductance by at most 1.1%, its excess energy by 0.4% and its work function by 0.03 eV (0.7%). ", "lab_check": "The conductance hasn't been checked against measurements. The work functions missed our check, on 24 clean faces of ten elements, in films of 1.5 nm or more, against Derry, Kern and Worth's recommended values (as arXiv:1902.07811 quotes them). On average r²SCAN's were 0.28 eV (5.9%) off, PBEsol's 0.20 eV (4.2%) and RPBE's 0.41 eV (8.7%), mostly too low, where our mark was 5%. Their changes between faces were 38 to 43% off, against a mark of 35%, though about 89% had the right sign.", "doubts": ["Some of these results are doubtful; see the notes after them."], "results": {"r²SCAN": {"ballistic_conductance_along": {"[1-210]": {"in_quanta_of_2e2_over_h_per_nm_of_width": 18.7, "per_area_of_the_cross_section_per_fOhm_m2": 1.23, "the_bulk's_per_fOhm_m2": 1.46, "over_the_bulk's": 0.846, "over_the_bare_film's": 0.897, "quanta_with_the_chemical_potential_shifted_by_eV": {"-0.2": 19.0, "-0.1": 18.5, "+0.1": 19.8, "+0.2": 19.8}, "percent_in_the_up_spin": 46, "conductivity_over_the_bulk's_if_all_states_had_one_lifetime": 0.652}, "[0001]": {"in_quanta_of_2e2_over_h_per_nm_of_width": 13.1, "per_area_of_the_cross_section_per_fOhm_m2": 0.868, "the_bulk's_per_fOhm_m2": 1.68, "over_the_bulk's": 0.517, "over_the_bare_film's": 0.809, "quanta_with_the_chemical_potential_shifted_by_eV": {"-0.2": 14.3, "-0.1": 13.8, "+0.1": 12.9, "+0.2": 14.7}, "percent_in_the_up_spin": 52, "conductivity_over_the_bulk's_if_all_states_had_one_lifetime": 0.281}}, "density_of_states_at_the_chemical_potential_per_eV_and_atom_of_the_conductor": 0.978, "the_bulk's_density_of_states": 0.771, "mean_of_the_two_faces'_work_functions_eV": 4.99, "adsorption_energy_eV_per_atom": -1.72, "moments_in_the_atoms'_spheres_muB": {"least": -0.48, "most": 0.34, "sum": 0.23}}, "PBEsol": {"lengths_scaled_by": 0.9942, "ballistic_conductance_along": {"[1-210]": {"in_quanta_of_2e2_over_h_per_nm_of_width": 18.6, "per_area_of_the_cross_section_per_fOhm_m2": 1.24, "the_bulk's_per_fOhm_m2": 1.47, "over_the_bulk's": 0.84, "over_the_bare_film's": 0.883, "quanta_with_the_chemical_potential_shifted_by_eV": {"-0.2": 18.4, "-0.1": 17.5, "+0.1": 18.6, "+0.2": 18.9}, "percent_in_the_up_spin": 50, "conductivity_over_the_bulk's_if_all_states_had_one_lifetime": 0.573}, "[0001]": {"in_quanta_of_2e2_over_h_per_nm_of_width": 14.0, "per_area_of_the_cross_section_per_fOhm_m2": 0.93, "the_bulk's_per_fOhm_m2": 1.69, "over_the_bulk's": 0.549, "over_the_bare_film's": 0.814, "quanta_with_the_chemical_potential_shifted_by_eV": {"-0.2": 14.0, "-0.1": 14.1, "+0.1": 14.4, "+0.2": 16.9}, "percent_in_the_up_spin": 52, "conductivity_over_the_bulk's_if_all_states_had_one_lifetime": 0.283}}, "density_of_states_at_the_chemical_potential_per_eV_and_atom_of_the_conductor": 1.21, "the_bulk's_density_of_states": 0.777, "mean_of_the_two_faces'_work_functions_eV": 4.97, "adsorption_energy_eV_per_atom": -1.75, "moments_in_the_atoms'_spheres_muB": {"least": 0.0, "most": 0.16, "sum": 0.19}}, "RPBE": {"lengths_scaled_by": 1.0099, "ballistic_conductance_along": {"[1-210]": {"in_quanta_of_2e2_over_h_per_nm_of_width": 18.2, "per_area_of_the_cross_section_per_fOhm_m2": 1.19, "the_bulk's_per_fOhm_m2": 1.43, "over_the_bulk's": 0.829, "over_the_bare_film's": 0.889, "quanta_with_the_chemical_potential_shifted_by_eV": {"-0.2": 18.6, "-0.1": 17.6, "+0.1": 18.2, "+0.2": 19.2}, "percent_in_the_up_spin": 51, "conductivity_over_the_bulk's_if_all_states_had_one_lifetime": 0.572}, "[0001]": {"in_quanta_of_2e2_over_h_per_nm_of_width": 14.0, "per_area_of_the_cross_section_per_fOhm_m2": 0.915, "the_bulk's_per_fOhm_m2": 1.65, "over_the_bulk's": 0.554, "over_the_bare_film's": 0.837, "quanta_with_the_chemical_potential_shifted_by_eV": {"-0.2": 14.2, "-0.1": 14.2, "+0.1": 13.8, "+0.2": 17.1}, "percent_in_the_up_spin": 52, "conductivity_over_the_bulk's_if_all_states_had_one_lifetime": 0.286}}, "density_of_states_at_the_chemical_potential_per_eV_and_atom_of_the_conductor": 1.27, "the_bulk's_density_of_states": 0.845, "mean_of_the_two_faces'_work_functions_eV": 4.84, "adsorption_energy_eV_per_atom": -1.29, "moments_in_the_atoms'_spheres_muB": {"least": -0.01, "most": 0.26, "sum": 0.27}}}, "agreement_on_the_conductance_per_area": {"[1-210]": {"range_across_methods_as_percent_of_their_mean": 4, "it_is": "below the bulk's in every method"}, "[0001]": {"range_across_methods_as_percent_of_their_mean": 7, "it_is": "below the bulk's in every method"}}, "inside_the_film": {"about": "In r²SCAN. The shares of the conductance along [1-210] weigh each state by its projections on the atoms' spheres, which favour d orbitals.", "layers": 10, "spacings_of_the_top_layers_in_the_bulk_and_here_A": [[0.782, 0.876], [1.564, 1.492], [0.782, 0.764]], "the_cover": {"atoms_per_nm2": 8.7, "height_over_the_conductor's_highest_atom_A": 1.93, "bonds_within_1.25_times_its_shortest_A": {"Ru": [2.36, 2.36]}, "percent_of_the_conductance": 1.8}, "percent_of_the_conductance_by_layer_from_the_top": [["Ru", 13.8], ["Ru", 12.7], ["Ru", 7.9], ["Ru", 7.7], ["Ru", 9.0], ["Ru", 8.2], ["Ru", 7.7], ["Ru", 9.2], ["Ru", 11.1], ["Ru", 10.9]]}, "structure_in_r²SCAN": {"repeat_A": [[2.7086, 0.0, 0.0], [0.0, 4.2646, 0.0]], "currents'_directions": {"[1-210]": [1.0, 0.0, 0.0], "[0001]": [0.0, 1.0, 0.0]}, "atoms_A": [["Ru", 1.36, 5.271, 7.578], ["Ru", 0.006, 3.138, 8.26], ["Ru", 0.006, 5.271, 9.807], ["Ru", 1.36, 3.138, 10.588], ["Ru", 1.36, 5.271, 12.156], ["Ru", 0.006, 3.138, 12.938], ["Ru", 0.006, 5.271, 14.529], ["Ru", 1.36, 3.138, 15.293], ["Ru", 1.36, 5.271, 16.785], ["Ru", 0.006, 3.138, 17.661], ["Cl", 1.36, 3.138, 19.596]], "their_moments_muB": [-0.48, 0.05, -0.02, -0.02, 0.02, -0.01, -0.05, 0.06, 0.21, 0.28, 0.01]}, "notes_on_the_results": {"doubts": ["It has moments in r²SCAN, unlike the bulk in these runs. r²SCAN tends to overestimate a metal's moments, so they may be too large or spurious.", "The methods differ by over half on the largest moment, which is part of their spread.", "Cl atoms this close in their rows probably repel one another, so they bind more weakly than in a sparser cover, and their overlap may be much of the change in conductance."]}, "run_times": ["r²SCAN relaxation of a bulk crystal, in VASP, 2 runs (2 atoms): 24 to 67 s each on 16 vCPUs (AMD EPYC).", "r²SCAN bands of a bulk crystal, in VASP (2 atoms): 178 s on 16 vCPUs (AMD EPYC).", "PBEsol relaxation of a bulk crystal, in VASP, 2 runs (2 atoms): 9 to 29 s each on 16 vCPUs (AMD EPYC).", "PBEsol bands of a bulk crystal, in VASP (2 atoms): 74 s on 16 vCPUs (AMD EPYC).", "RPBE relaxation of a bulk crystal, in VASP, 2 runs (2 atoms): 18 to 44 s each on 16 vCPUs (AMD EPYC, Intel Xeon).", "RPBE bands of a bulk crystal, in VASP (2 atoms): 67 s on 16 vCPUs (AMD EPYC).", "PBEsol relaxation of a film, in VASP, 10 runs (10 to 11 atoms): 83 to 1,488 s each on 16 vCPUs (AMD EPYC, Intel Xeon).", "r²SCAN relaxation of a film, in VASP, 6 runs (10 to 11 atoms): 201 to 1,700 s each on 16 vCPUs (AMD EPYC, Intel Xeon).", "r²SCAN single point of a film, in VASP, 9 runs (10 to 11 atoms): 496 to 1,609 s each on 16 vCPUs (AMD EPYC, Intel Xeon).", "r²SCAN bands of a film, in VASP, 2 runs (10 to 11 atoms): 3,198 to 4,159 s each on 16 vCPUs (AMD EPYC).", "r²SCAN single point of a bulk crystal, in VASP (2 atoms): 294 s on 16 vCPUs (AMD EPYC).", "PBEsol bands of a film, in VASP, 2 runs (10 to 11 atoms): 1,174 to 2,034 s each on 16 vCPUs (AMD EPYC, Intel Xeon).", "PBEsol single point of a film, in VASP, 3 runs (10 to 11 atoms): 499 to 718 s each on 16 vCPUs (AMD EPYC, Intel Xeon).", "PBEsol single point of a bulk crystal, in VASP (2 atoms): 55 s on 16 vCPUs (AMD EPYC).", "RPBE bands of a film, in VASP, 2 runs (10 to 11 atoms): 1,392 to 1,838 s each on 16 vCPUs (AMD EPYC, Intel Xeon).", "RPBE single point of a film, in VASP, 3 runs (10 to 11 atoms): 476 to 846 s each on 16 vCPUs (AMD EPYC, Intel Xeon).", "RPBE single point of a bulk crystal, in VASP (2 atoms): 94 s on 16 vCPUs (AMD EPYC).", "r²SCAN relaxation of a film, in VASP, which ended unfinished (11 atoms): 6,729 s on 16 vCPUs (AMD EPYC).", "r²SCAN relaxation of a molecule, in VASP, 2 runs (2 atoms): 20 to 36 s each on 16 vCPUs (Intel Xeon).", "r²SCAN single point of a molecule, in VASP (2 atoms): 18 s on 16 vCPUs (AMD EPYC).", "PBEsol relaxation of a molecule, in VASP, 2 runs (2 atoms): 10 to 11 s each on 16 vCPUs (Intel Xeon).", "PBEsol single point of a molecule, in VASP (2 atoms): 6 s on 16 vCPUs (Intel Xeon).", "RPBE relaxation of a molecule, in VASP, 2 runs (2 atoms): 8 to 14 s each on 16 vCPUs (AMD EPYC).", "RPBE single point of a molecule, in VASP (2 atoms): 9 s on 16 vCPUs (AMD EPYC)."]}